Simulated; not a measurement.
{"formula": "Hf2TiRh9", "space_group": "P4/mmm", "property": "relaxed structure and formation energy", "method": {"name": "r²SCAN", "program": "dft", "known_error": "On alloys and other crystals with few anions or none in our tests, it missed measured formation enthalpies by 0.05 eV per atom and volumes by 1.5% on average. Its competing phases and elements may have used any of our builds. Put on one zero, their energies agreed within 0.13 meV per atom in nine of ten, but about one magnetic run in fifty ended in another state."}, "notes": ["A learned potential took the relaxation's first steps, and DFT finished it. No distortion of lower symmetry was looked for, except any that an order of spins or orbitals brings, so the crystal may be unstable against one.", "The values with spin–orbit coupling rest on a further run, with no atom moved. All the others leave it out.", "The hull is built from a list of measured and predicted phases of these elements, in the same method. Most of those were relaxed by a learned potential and then loosely by DFT, which in a few left the potential's cell as it was.", "In our tests the cohesive energies of 22 transition metals missed by 0.4 eV per atom on average, and a compound carries its elements' errors in proportion.", "The states at the Fermi level are averaged over about 0.1 eV.", "A label such as Rh1 counts that element's sites, in the structure's order.", "The formation energy is relative to hcp Hf, ω-Ti (lower in r²SCAN than its usual form) and fcc Rh.", "Our list of phases has no other structure of this formula, so none was compared."], "values": {"formation_energy_eV_per_atom": -0.741, "energy_above_hull_meV_per_atom": 2, "cohesive_energy_eV_per_atom": 6.27, "band_gap_eV": 0.0, "states_at_fermi_level_per_eV_per_atom": 0.84, "unenhanced_sommerfeld_coefficient_mJ_per_K2_per_mol_of_atoms": 1.97, "density_g_per_cm3": 12.57, "volume_Å3_per_atom": 14.66, "magnetic_order": "none", "formation_energy_with_spin_orbit_eV_per_atom": -0.74, "band_gap_with_spin_orbit_eV": 0.0, "states_at_fermi_level_with_spin_orbit_per_eV_per_atom": 0.85, "dimensions_of_bonding": 3, "is_polar": false, "nearest_neighbours_Å": {"Rh–Rh": 2.69, "Ti–Rh": 2.69, "Hf–Rh": 2.75}, "neighbours": {"Hf": "12 Rh (4 at 2.75, 4 at 2.76 and 4 at 2.79 Å) [cuboctahedron]", "Ti": "12 Rh (8 at 2.69 and 4 at 2.75 Å) [cuboctahedron]", "Rh1": "8 Rh at 2.69 Å and 4 Ti at 2.75 Å [cuboctahedron]", "Rh2": "8 Rh (4 at 2.75 and 4 at 2.77 Å) and 4 Hf at 2.76 Å [cuboctahedron]", "Rh3": "4 Hf at 2.75 Å and 8 Rh (4 at 2.77 and 4 at 2.78 Å) [cuboctahedron]", "Rh4": "2 Ti at 2.69 Å, 8 Rh (2 at 2.69, 4 at 2.75 and 2 at 2.78 Å) and 2 Hf at 2.79 Å [cuboctahedron]"}, "shortest_distances_of_other_pairs_Å": {"Hf–Ti": 3.86, "Hf–Hf": 3.89, "Ti–Ti": 3.89}, "lowest_mixture_of_other_formulas": [{"formula": "HfRh3", "space_group": "Pm-3m", "share_of_atoms": 0.667, "formation_energy_eV_per_atom": -0.779, "structure_is_from": "the Materials Project"}, {"formula": "TiRh3", "space_group": "Pm-3m", "share_of_atoms": 0.333, "formation_energy_eV_per_atom": -0.671, "structure_is_from": "the Materials Project"}], "energy_above_that_mixture_meV_per_atom": 2}, "structure": {"cell": {"a": 3.886, "c": 11.646}, "sites": [["Hf", "2g", 0, 0, 0.3315], ["Ti", "1a", 0, 0, 0], ["Rh", "1c", 0.5, 0.5, 0], ["Rh", "2e", 0, 0.5, 0.5], ["Rh", "2h", 0.5, 0.5, 0.3305], ["Rh", "4i", 0, 0.5, 0.1597]], "relaxed_in": "r²SCAN", "before_relaxation": {"source": "a guess, made by putting other elements into another crystal's structure, and relaxing or resizing it with learned potentials", "space_group": "P4/mmm", "cell": {"a": 3.89, "c": 11.644}, "sites": [["Hf", "2g", 0, 0, 0.3317], ["Ti", "1a", 0, 0, 0], ["Rh", "1c", 0.5, 0.5, 0], ["Rh", "2e", 0, 0.5, 0.5], ["Rh", "2h", 0.5, 0.5, 0.3311], ["Rh", "4i", 0, 0.5, 0.16]]}}, "notes_on_the_results": {"notes": ["The relaxed crystal is itself among the listed phases, one built by analogy with a form of Hf₂TiPt₉.", "No lower state came from starting with parallel or opposed spins."]}, "run_times": {"relaxation_and_ground_state": ["The learned potential PET-MAD, first guess at the structure, which DFT may not use (12 atoms): 13 s on 4 vCPUs (Intel Xeon).", "r²SCAN single point, 11 runs (12 atoms): from 15 s (50 k-points, spin-polarised) to 38 s (243 k-points, spin-polarised, light settings) on 4 vCPUs (Intel Xeon), summing to 5.4 min.", "r²SCAN single point, 2 runs (12 atoms, 243 k-points, spin-polarised, light settings): 9 to 28 s each on 16 vCPUs.", "r²SCAN relaxation (12 atoms, 200 k-points, 4 steps): 8 s on 16 vCPUs (AMD EPYC).", "r²SCAN single point with band energies (12 atoms, 256 k-points, bands at 126 k-points): 12 s on 16 vCPUs (Intel Xeon).", "r²SCAN single point with density of states (12 atoms, 128 k-points, 1,024-point k-mesh for the density of states): 41 s on 4 vCPUs (Intel Xeon).", "r²SCAN+SOC single point with density of states (12 atoms, 128 k-points, 1,024-point k-mesh for the density of states): 35 s on 16 vCPUs (AMD EPYC).", "Together these used 50 vCPU-minutes."]}}